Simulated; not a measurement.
{"material": "amorphous SiO₂/largely crystalline HfO₂ with an oxide layer of 75% Dy and 25% Zr", "family": "dipole layers between amorphous silica and largely crystalline hafnia", "design": {"dopant": "Dy", "codopant": "Zr", "share": 25}, "added_cations_1e14_per_cm2": {"Dy": 5.44, "Zr": 1.81}, "method": "Learned potentials made this structure. NEP89 quenched the two films, and PET-MAD relaxed them, and then, with every mass set to 25 u, melted the middle of the stack at 5000 K, held it at 3200 K for 4.5 ps, cooled it to 1400 K in 9 ps and then to 100 K, and relaxed it. r²SCAN in our DFT code at 500 eV (PAW, Γ point, dipole correction) then relaxed it for up to 12 steps, towards 0.12 eV/Å. Atoms tagged 0 stayed where the potentials put them, and those tagged 2 moved as one body. The undoped stacks' and crystalline oxides' values were calculated beforehand in our DFT code, with the same PAW files. A threshold shift is the vacuum step of a blank, which is the same stack with a layer of HfO₂, less this stack's. The learned potential is poor for open 4f shells, so it melted Y in place of Dy, and only the DFT relaxation tells the two apart. There Dy is trivalent, with its 4f electrons held in the core, so their levels are left out of the gap.", "check_against_measurements": "This method missed its check: for six elements, differences between mean shifts were 0.32 V off, where 0.25 was allowed and predicting no change gives 0.44. That supports a large change's direction, and not its size. The other quantities are unchecked. Measured with Dy alone, in other stacks: about −0.25 V from a 1 nm cap, of which an unknown share reached the interface (Van Elshocht et al., Journal of Vacuum Science and Technology B 27, 209, 2009). No measured shift was compared for Zr.", "limits": "There is no silicon channel, gate metal or fixed charge, and the layer was put at the interface by hand. The potentials have no explicit long-range electrostatics. PET-MAD's energies favour large dipoles more than r²SCAN's do, so it probably exaggerates differences between layers. The slab's free faces can set its gap. The melt's height is fixed by an assumed volume for each oxide, which the added thickness mostly repeats.", "note": "This is one small glass. Its step scatters from glass to glass by 0.6 to 1.2 V, depending on the layer, so only the mean of many is a prediction. A state's shares are as our DFT code divides it among the atoms, and another division would give other shares.", "caution": "Some of these results are doubtful; see the notes after them.", "zero_of_the_shifts": "The blank only adds HfO₂ to HfO₂, which should shift nothing, yet its vacuum step lies 0.26 ± 0.05 V from that of the stack with no layer, for an unknown cause. So the zero of these shifts is unsure by about that much, and those from the blank were mostly more negative than the measured ones.", "threshold_shift_of_all_cells_V": {"mean": -0.361, "standard_error": 0.074, "cells": 127, "mean_from_the_stack_with_no_layer": -0.1}, "r2SCAN": {"vacuum_step_hafnia_less_silica_eV": -0.231, "slab_gap_eV": 3.783, "highest_filled_state_shares": {"O": 0.95, "Si": 0.0, "Hf": 0.05, "Dy": 0.0, "Zr": 0.0}, "lowest_empty_state_shares": {"O": 0.39, "Si": 0.0, "Hf": 0.57, "Dy": 0.01, "Zr": 0.02}, "threshold_shift_V": -1.56, "largest_force_left_eV_per_angstrom": 0.184, "dopants": {"Dy": {"effective_coordination_number": 5.9, "oxygen_bond_angstrom": 2.309, "share_of_its_oxygens_on_Si": 0.26, "share_of_its_oxygens_on_Hf": 0.71}, "Zr": {"effective_coordination_number": 4.15, "oxygen_bond_angstrom": 2.016, "share_of_its_oxygens_on_Si": 0.38, "share_of_its_oxygens_on_Hf": 0.38}}, "Si_O_Si_bridges": 43, "oxygens_on_one_Si": 10, "O_O_bonds": 0}, "structure_from_the_learned_potentials": {"cell_angstrom": [10.5, 10.5, 29.0], "elements": "O O Si O Si O Si O O O O Si O Si O O Si O O O O O O Si O O O O Si O O O Si Si Si O O Si O O Si O Si O O Si Si O O Si O Si Si O Si Si O O O O O O O O O O O Si O O Si Si Hf O O Hf O Hf Hf O O O O O O Hf O Hf O O O O O Hf Hf O Hf Hf O O Hf Hf O O Hf Hf Hf O O Hf O Hf O O O O O O Hf Hf O O O Hf O Hf O O O O O O O O O O O O Hf O O O Hf Hf O O O Dy O O O O O Dy Zr O Dy Zr O O Dy O O Dy Dy", "tags": "111000110001001010101111110011110111101001001100010100001011100110110101222222112212222211212222122111211211212111222212121211211121111121121121111111111111111111111", "positions_angstrom": [[6.908, 3.145, 10.48], [2.025, 8.323, 13.034], [0.443, 6.161, 10.775], [10.055, 2.446, 8.883], [4.059, 4.326, 5.932], [10.076, 6.903, 7.724], [2.942, 9.675, 12.865], [7.604, 1.506, 12.375], [9.13, 8.247, 5.846], [6.52, 6.773, 7.687], [8.006, 0.011, 5.778], [5.255, 9.444, 10.643], [5.602, 4.932, 5.867], [1.937, 6.441, 5.625], [1.136, 7.2, 9.71], [5.473, 0.71, 6.515], [3.094, 6.664, 15.909], [7.048, 4.171, 7.919], [7.239, 6.592, 12.495], [9.766, 10.467, 7.631], [8.78, 0.526, 10.109], [5.486, 8.104, 9.763], [4.886, 0.096, 9.574], [3.785, 1.212, 9.275], [4.958, 4.946, 9.549], [9.554, 6.669, 11.498], [3.003, 5.303, 5.087], [2.064, 6.485, 7.25], [8.072, 0.123, 11.486], [8.645, 3.743, 12.663], [2.176, 3.742, 9.418], [4.225, 7.789, 15.578], [3.913, 1.186, 6.359], [7.962, 6.732, 11.046], [6.524, 4.388, 9.484], [6.639, 9.874, 11.385], [2.063, 6.413, 14.654], [9.46, 9.825, 6.141], [7.469, 5.518, 10.125], [7.665, 1.368, 7.972], [1.809, 9.397, 5.882], [7.982, 7.907, 9.877], [6.841, 5.403, 6.864], [6.835, 9.361, 7.891], [9.206, 9.924, 12.344], [0.64, 3.28, 9.867], [6.793, 7.977, 8.746], [0.389, 10.054, 5.357], [3.007, 0.001, 5.649], [2.434, 6.719, 13.109], [3.948, 2.685, 5.64], [3.728, 4.013, 8.939], [1.074, 7.456, 8.085], [0.328, 6.162, 5.32], [9.141, 1.09, 8.647], [9.542, 6.713, 6.198], [3.336, 2.172, 12.507], [3.537, 4.511, 7.413], [4.523, 2.641, 9.311], [6.007, 3.608, 12.989], [10.499, 4.751, 10.115], [3.166, 1.264, 7.804], [1.465, 8.93, 7.445], [0.796, 2.501, 11.313], [4.097, 9.352, 11.763], [2.218, 7.992, 5.12], [1.681, 0.1, 12.354], [7.258, 3.139, 12.059], [8.254, 5.712, 6.084], [2.525, 1.046, 10.221], [6.946, 0.243, 7.021], [2.099, 1.563, 11.711], [9.816, 8.819, 23.476], [2.812, 2.322, 21.907], [8.061, 4.726, 23.903], [8.065, 0.912, 22.388], [9.81, 2.324, 21.904], [4.563, 0.912, 22.391], [0.048, 4.239, 16.748], [8.253, 1.112, 20.135], [2.813, 7.57, 21.891], [1.064, 9.964, 23.908], [1.798, 8.879, 19.242], [8.067, 9.968, 23.909], [9.814, 5.042, 22.088], [6.315, 8.821, 23.48], [6.313, 10.296, 22.099], [1.066, 6.157, 22.371], [5.782, 3.644, 17.483], [0.085, 3.677, 19.028], [4.561, 9.967, 23.913], [6.19, 0.281, 17.819], [9.819, 7.57, 21.888], [2.815, 3.575, 23.489], [6.314, 3.578, 23.484], [8.062, 2.282, 23.86], [2.762, 0.278, 19.162], [9.812, 3.576, 23.486], [9.816, 10.296, 22.092], [7.055, 9.065, 19.845], [5.049, 8.991, 16.97], [3.781, 3.648, 17.159], [4.565, 2.28, 23.864], [4.482, 0.575, 20.246], [6.425, 0.335, 19.751], [1.064, 0.911, 22.386], [9.946, 1.681, 19.17], [1.155, 5.947, 20.227], [1.064, 7.521, 23.847], [9.714, 5.702, 19.492], [1.064, 4.72, 23.904], [6.216, 7.322, 19.649], [8.718, 4.918, 17.763], [10.062, 7.193, 18.278], [6.314, 5.043, 22.083], [8.067, 7.528, 23.842], [6.309, 2.323, 21.904], [2.816, 5.04, 22.09], [2.873, 6.998, 19.332], [8.065, 6.161, 22.369], [2.274, 7.173, 17.249], [4.566, 4.724, 23.905], [7.932, 6.181, 20.189], [2.814, 8.818, 23.479], [1.182, 1.275, 20.247], [7.78, 0.245, 16.471], [1.06, 2.277, 23.861], [4.563, 6.266, 20.284], [8.932, 0.15, 14.808], [9.08, 9.34, 17.204], [6.316, 7.573, 21.89], [3.38, 10.262, 17.289], [3.996, 5.293, 15.891], [8.735, 2.072, 17.513], [9.41, 3.573, 15.265], [9.27, 7.818, 14.461], [4.568, 7.527, 23.842], [6.516, 9.465, 15.67], [7.471, 3.649, 16.59], [2.814, 10.295, 22.095], [4.006, 2.265, 15.634], [4.444, 8.332, 18.876], [4.564, 6.159, 22.369], [0.608, 8.907, 17.552], [0.682, 0.482, 17.931], [6.492, 7.431, 17.637], [0.529, 1.46, 14.227], [2.175, 3.612, 20.061], [1.716, 3.285, 16.46], [3.093, 2.268, 18.587], [1.031, 9.436, 15.644], [3.936, 6.378, 12.771], [3.575, 10.396, 14.156], [5.621, 5.718, 13.859], [9.212, 2.005, 14.024], [7.208, 2.035, 15.282], [2.106, 1.037, 15.813], [10.298, 9.386, 13.998], [10.285, 5.898, 15.825], [7.381, 5.382, 15.285], [9.198, 5.659, 13.89], [3.036, 4.99, 18.587], [1.36, 5.963, 12.112], [4.972, 1.687, 13.925], [8.425, 7.187, 16.636]]}, "structure_after_r2SCAN": {"cell_angstrom": [10.5, 10.5, 29.0], "elements": "O O Si O Si O Si O O O O Si O Si O O Si O O O O O O Si O O O O Si O O O Si Si Si O O Si O O Si O Si O O Si Si O O Si O Si Si O Si Si O O O O O O O O O O O Si O O Si Si Hf O O Hf O Hf Hf O O O O O O Hf O Hf O O O O O Hf Hf O Hf Hf O O Hf Hf O O Hf Hf Hf O O Hf O Hf O O O O O O Hf Hf O O O Hf O Hf O O O O O O O O O O O O Hf O O O Hf Hf O O O Dy O O O O O Dy Zr O Dy Zr O O Dy O O Dy Dy", "tags": "111000110001001010101111110011110111101001001100010100001011100110110101222222112212222211212222122111211211212111222212121211211121111121121121111111111111111111111", "positions_angstrom": [[6.932, 3.098, 10.385], [2.039, 8.223, 12.922], [0.466, 6.13, 10.715], [10.055, 2.446, 8.883], [4.059, 4.326, 5.932], [10.076, 6.903, 7.724], [2.932, 9.606, 12.804], [7.72, 1.482, 12.284], [9.13, 8.247, 5.846], [6.52, 6.773, 7.687], [8.006, 0.011, 5.778], [5.212, 9.433, 10.59], [5.602, 4.932, 5.867], [1.937, 6.441, 5.625], [1.165, 7.204, 9.697], [5.473, 0.71, 6.515], [3.365, 6.674, 15.665], [7.048, 4.171, 7.919], [7.292, 6.614, 12.438], [9.766, 10.467, 7.631], [8.8, 0.48, 10.077], [5.484, 8.086, 9.738], [4.794, 0.064, 9.528], [3.708, 1.212, 9.307], [4.965, 4.933, 9.535], [9.588, 6.668, 11.422], [3.003, 5.303, 5.087], [2.064, 6.485, 7.25], [8.054, 0.066, 11.426], [8.682, 3.778, 12.455], [2.173, 3.761, 9.414], [4.446, 7.814, 15.242], [3.913, 1.186, 6.359], [7.99, 6.738, 10.995], [6.527, 4.381, 9.468], [6.572, 9.929, 11.329], [2.291, 6.293, 14.495], [9.46, 9.825, 6.141], [7.472, 5.514, 10.103], [7.665, 1.368, 7.972], [1.809, 9.397, 5.882], [7.998, 7.916, 9.844], [6.841, 5.403, 6.864], [6.835, 9.361, 7.891], [9.132, 9.708, 12.196], [0.647, 3.271, 9.853], [6.793, 7.977, 8.746], [0.389, 10.054, 5.357], [3.007, 0.001, 5.649], [2.532, 6.634, 12.942], [3.948, 2.685, 5.64], [3.728, 4.004, 8.944], [1.074, 7.456, 8.085], [0.328, 6.162, 5.32], [9.141, 1.09, 8.647], [9.542, 6.713, 6.198], [3.408, 2.011, 12.492], [3.537, 4.511, 7.413], [4.486, 2.622, 9.337], [6.05, 3.544, 12.877], [10.491, 4.748, 10.039], [3.166, 1.264, 7.804], [1.465, 8.93, 7.445], [0.764, 2.519, 11.318], [4.06, 9.286, 11.691], [2.218, 7.992, 5.12], [1.628, -0.01, 12.302], [7.292, 3.091, 11.959], [8.254, 5.712, 6.084], [2.441, 1.084, 10.246], [6.946, 0.243, 7.021], [2.052, 1.546, 11.808], [9.969, 8.954, 23.1], [2.965, 2.457, 21.531], [8.214, 4.861, 23.527], [8.218, 1.047, 22.012], [9.963, 2.459, 21.528], [4.716, 1.047, 22.015], [0.291, 4.382, 16.466], [8.393, 1.236, 19.811], [2.966, 7.705, 21.515], [1.217, 10.099, 23.532], [1.914, 8.989, 18.894], [8.22, 10.103, 23.533], [9.967, 5.178, 21.712], [6.468, 8.956, 23.104], [6.466, 10.432, 21.723], [1.219, 6.293, 21.995], [5.985, 3.651, 17.273], [0.248, 3.777, 18.702], [4.714, 10.103, 23.538], [6.398, 0.268, 17.494], [9.972, 7.705, 21.512], [2.968, 3.71, 23.113], [6.466, 3.714, 23.108], [8.215, 2.417, 23.484], [2.942, 0.337, 18.887], [9.965, 3.712, 23.11], [9.968, 10.432, 21.716], [7.318, 9.166, 19.519], [5.134, 9.193, 16.571], [3.997, 3.672, 16.918], [4.718, 2.415, 23.488], [4.667, 0.694, 19.892], [6.61, 0.405, 19.423], [1.217, 1.046, 22.01], [10.086, 1.811, 18.882], [1.324, 6.066, 19.862], [1.217, 7.657, 23.471], [9.866, 5.832, 19.189], [1.217, 4.855, 23.528], [6.366, 7.498, 19.264], [8.914, 5.026, 17.475], [10.204, 7.328, 17.981], [6.467, 5.179, 21.707], [8.22, 7.663, 23.466], [6.462, 2.458, 21.528], [2.969, 5.176, 21.714], [3.033, 7.131, 19.006], [8.218, 6.296, 21.993], [2.551, 7.205, 16.972], [4.718, 4.86, 23.529], [8.064, 6.322, 19.809], [2.967, 8.954, 23.103], [1.326, 1.348, 19.897], [7.897, 0.425, 16.082], [1.213, 2.412, 23.485], [4.734, 6.419, 19.905], [9.268, 0.343, 14.534], [9.124, 9.413, 16.796], [6.469, 7.708, 21.514], [3.475, 10.356, 16.986], [4.308, 5.324, 15.651], [8.826, 2.109, 17.231], [9.633, 3.66, 15.032], [9.261, 7.829, 14.288], [4.721, 7.662, 23.466], [6.299, 10.136, 15.094], [7.661, 3.716, 16.362], [2.967, 10.43, 21.719], [4.217, 2.24, 15.451], [4.598, 8.558, 18.569], [4.718, 6.294, 21.994], [0.639, 9.093, 17.249], [0.739, 0.618, 17.584], [6.602, 7.694, 17.22], [0.882, 1.833, 13.824], [2.313, 3.728, 19.725], [1.935, 3.404, 16.156], [3.225, 2.324, 18.29], [1.114, 9.511, 15.359], [4.009, 6.321, 12.49], [3.574, 10.32, 14.081], [5.665, 5.642, 13.69], [9.521, 2.168, 13.703], [7.409, 2.187, 15.0], [2.246, 1.173, 15.531], [10.365, 9.298, 13.754], [10.462, 6.009, 15.531], [7.51, 5.402, 15.072], [9.255, 5.672, 13.69], [3.235, 5.046, 18.291], [1.372, 5.877, 12.042], [5.229, 1.425, 13.854], [8.575, 7.206, 16.394]]}, "notes_on_the_results": {"known_limit": "Where our DFT code holds a lanthanide's 4f shell in the core, it uses pslibrary's PAW files with an added f projector. That projector was set by agreement with VASP, so a repeat in VASP isn't wholly independent. "}, "run_times": ["melt and quench of 2 cells with the learned potential PET-MAD, 64 runs (165 atoms): 3,005 to 5,240 s each on 4 vCPUs (AMD EPYC).", "r²SCAN relaxation in our DFT code, 128 runs (165 atoms): 149 to 958 s each on 16 vCPUs (AMD EPYC, Intel Xeon).", "HSE06 single point in our DFT code, 4 runs (165 atoms): 611 to 1,019 s each on 16 vCPUs (AMD EPYC, Intel Xeon)."]}